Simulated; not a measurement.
{"kind": "the pinning of a ferroelectric domain wall by a point defect", "material": "BaTiO₃", "phase": "the tetragonal perovskite (P4mm), whose non-polar parent is cubic", "condition": "a bulk crystal with a and b held at SrTiO₃'s measured lattice constant (doi:10.1007/s002690000103) and c relaxed, as in an epitaxial film", "wall": "180° wall on (100)", "defect": "a proton bound to O, with a charge of +1", "site": "at (0.5, 0, 0.5) of the non-polar parent's cell", "method": "Plane-wave PAW DFT at 0 K, with no applied field and no zero-point energy, in our DFT code, whose builds are named with the runs below. The main method is r²SCAN+rVV10, on whose forces the structures were relaxed. The periodic cell has 180 sites and two walls, and is 35 Å long. Its vectors are held at the clean cell's, midway through a step. The defect repeats every 7.8 Å along the wall, one to 65 Å², and every energy is for that area. A uniform background balances its charge, with no correction. Its images make a charged sheet, whose field can attract a wall that is more polarisable than a domain. One wall was put at 4 places, 3.9 Å apart. At each, the defect began on its own site, wherever the switching had carried that, and its diffusion wasn't searched. Deep in a domain the defect lies 9.7 Å or more from either wall. Each time DFT relaxed it, the learned potential PET-MAD then relaxed 11 shaken copies, and DFT tried the lowest other forms that it found, and those from the wall's other places, if any. A wall's stated distance leaves out any slide or lean of under a fifth of a step. At its lowest place, the host's moves and any empty site count from a clean cell whose wall lies only about there, which can shift them by 0.1 Å or more. A climbing elastic band joins each place to the next. It began on the clean wall's path, and on another too where PET-MAD found a lower one from other orders of the moving rows. The wall was held flat, so that all the rows of atoms in one plane reverse together, and PET-MAD proposed the band's steps. A wall that moves row by row meets lower barriers. The values in r²SCAN, PBEsol, LDA and HSE06 are single points on the main method's structures, which tend to agree better than separate relaxations would. In one test such points' barriers in the LDA and HSE06 changed by 15 mJ/m² with the cell's length, or about a fifth of a typical 180° wall's. Our DFT code's energies are on a shifted 3×3×1 k-mesh, where the relaxations and the images of the bands had 2×2×1, at a cutoff of 540 eV (510 in HSE06). Its search for lower electronic states was on for each of those points, which were closed shells, without spin.", "numerical_checks": "For 55 cases in AlN, GaN and ZnO, a cell of 1.5 or 2 times the area, with longer columns, changed 54 bindings by 0.012 eV on average (7% of their mean size, and 0.15 eV at most, though some under 0.04 eV rose by half or more), and one by 0.22 eV, or 46% (GaN's N vacancy with a charge of +3, which took another form in the wider cell). But the barrier through the defect, less the clean wall's, fell in 46 of the 47 that have one, on average by about 100% of its mean size, and in nine enough to change its sign. For three defects in PbTiO₃, at 2.25 times the area, those two changes were 27% and 87%. For six at HfO₂'s Pbca wall, at twice the area, they were 7% and 104%, and for a charged vacancy the second changed sign. At another of HfO₂'s (010) walls three bindings fell by 8 to 38%, most for a charged vacancy that had held the wall partway through a step. So barriers, and such bindings, hold only for the cell that is named. Other walls of fluorites, and the niobates, hadn't been compared so. In 16 cases VASP's bindings on the same structures differed by 4% on average. Three times as many shaken copies changed none of 15 defects in AlN, HfO₂ and PbTiO₃ by over 1 meV, but shakes can miss a lower form altogether. Only fluorites can have had such starts, and the method says if they did. ", "series": ["The 180° wall on (100), in BaTiO₃, a bulk crystal with a and b held at SrTiO₃'s measured lattice constant (doi:10.1007/s002690000103) and c relaxed, as in an epitaxial film, with a defect at (0.5, 0, 0.5) of the non-polar parent's cell, in a supercell of 180 sites, changing the defect"], "lab_check": "No measured barrier or binding energy was found, nor any directly measured wall energy, so those are unchecked. The check on walls' widths was missed. In the main method PbTiO₃'s 90° wall has a width 2ξ of 3.5 Å, against 10 to 15 Å imaged at room temperature (65 to 77% less), and its energy of 70 mJ/m² is 40% above an estimate from those images (both as quoted in arXiv:cond-mat/0109257). Its 180° wall on SrTiO₃'s lattice goes from −90% to +90% in 1.4 cells, against 2 to 3 (arXiv:2209.01912). BaTiO₃'s 90° wall couldn't be compared, since its unstrained tetragonal phase is unstable at 0 K. PbTiO₃'s c/a is 1.086 in the main method and 1.167 in plain r²SCAN, against 1.064 at room temperature (2 and 10% more; doi:10.1107/S2052520616005114). Fe paired with an oxygen vacancy pins walls more than Nb does, as the hardening of PZT suggests (PMC5458888).", "doubts": ["Some of these results are doubtful; see the notes after them."], "frame": "The wall lies in the xy plane, with the domain A above it and B below, and a step moves it upwards, so that B grows. From the non-polar parent, A's cations are shifted against its anions towards +x, and B's towards −x, and at a 90° wall both towards +z as well. A row is a line of atoms along x.", "meanings": "The binding energy is how far the lowest of the wall's places lies below the defect deep in the domain that it prefers. It's about zero or negative for a defect that repels the wall. The highest climb is the largest rise from any place to a later one as the wall passes, where steps beyond those calculated are taken to have the clean barrier.", "binding_energy_eV": {"r²SCAN+rVV10": 0.01, "r²SCAN": 0.01, "PBEsol": 0.013, "LDA": 0.014, "HSE06": 0.01}, "energy_deep_in_B_less_that_deep_in_A_eV": {"r²SCAN+rVV10": 0.0, "r²SCAN": 0.0, "PBEsol": 0.0, "LDA": 0.0, "HSE06": -0.001}, "clean_wall's_barrier_eV": {"r²SCAN+rVV10": 0.321, "r²SCAN": 0.337, "PBEsol": 0.335, "LDA": 0.378, "HSE06": 0.435}, "barrier_of_the_step_through_the_defect_upwards_and_downwards_eV": {"r²SCAN+rVV10": [0.398, 0.397], "r²SCAN": [0.398, 0.397], "PBEsol": [0.403, 0.403], "LDA": [0.41, 0.41], "HSE06": [0.41, 0.41]}, "highest_climb_to_pass_the_defect_upwards_and_downwards_eV": {"r²SCAN+rVV10": [0.398, 0.397], "r²SCAN": [0.398, 0.397], "PBEsol": [0.403, 0.403], "LDA": [0.41, 0.41], "HSE06": [0.445, 0.446]}, "agreement": "Every method puts the defect's binding energy to the wall within 0.02 of zero. The methods disagree on the sign of the barrier of the step through the defect, as the mean of its two directions, less the clean wall's, and span 133% of the largest value. The methods agree on the sign of the highest climb to pass the defect, in the harder direction, less the clean wall's barrier, and span 86% of the largest value.", "as_the_wall_passes": {"states": ["defect deep in A", "wall 5.8 Å below the proton's anion", "top of band 1", "wall 1.9 Å below the proton's anion", "top of band 2", "wall 1.9 Å above the proton's anion", "top of band 3", "wall 5.8 Å above the proton's anion", "defect deep in B"], "energies_eV": {"r²SCAN+rVV10": [0.0, -0.001, 0.379, -0.01, 0.388, -0.01, 0.299, 0.0, 0.0], "r²SCAN": [0.0, -0.001, 0.379, -0.01, 0.387, -0.01, 0.314, 0.0, 0.0], "PBEsol": [0.0, -0.001, 0.374, -0.013, 0.39, -0.013, 0.311, -0.001, 0.0], "LDA": [0.0, -0.001, 0.374, -0.014, 0.396, -0.014, 0.353, -0.001, 0.0], "HSE06": [0.0, -0.002, 0.389, -0.011, 0.399, -0.011, 0.408, 0.0, -0.001]}}, "in_r²SCAN+rVV10": {"clean_wall_energy_mJ_per_m2": 18, "single_domain": {"lattice_Å": {"a": 3.905, "c": 4.159}, "tensile_stress_GPa": {"a": -4.9, "c": 0.0}, "change_of_polarisation_as_the_wall_passes_by_Berry_phases_µC_per_cm2": 86.8}, "deep_in_A": {"a proton bound to O": {"distances_to_the_nearest_counter_ions_Å": [0.97, 2.08], "Bader_charge": 0.55}, "furthest_move_of_a_host_atom": "Ba, by 0.18 Å"}, "deep_in_B": {"a proton bound to O": {"distances_to_the_nearest_counter_ions_Å": [0.97, 2.08], "Bader_charge": 0.55}, "furthest_move_of_a_host_atom": "Ba, by 0.18 Å"}, "at_the_lowest_of_the_wall's_places": {"a proton bound to O": {"distances_to_the_nearest_counter_ions_Å": [0.97, 2.07], "Bader_charge": 0.55}, "furthest_move_of_a_host_atom": "Ba, by 0.16 Å"}}, "from_the_last_filled_level_to_the_first_empty_one_on_the_k-mesh_deep_in_A_deep_in_B_and_at_the_lowest_place_eV": {"r²SCAN+rVV10": [2.51, 2.51, 2.5], "HSE06": [3.6, 3.6, 3.6], "with_the_walls_and_no_defect": {"r²SCAN+rVV10": 2.52, "HSE06": 3.63}}, "structure_in_r²SCAN+rVV10": {"about": "The atoms within 3.9 Å of the defect at the lowest of the wall's places, in Å from it.", "atoms": ["H 0.000 0.000 0.000", "O -0.011 0.015 0.965", "O 0.052 -1.850 -0.922", "O 0.052 1.886 -0.923", "Ti 0.210 -2.038 1.022", "Ti 0.210 2.065 1.018", "Ba -2.169 0.016 -1.032", "Ba 2.252 0.016 -1.009", "O 0.109 0.017 -2.915", "O 2.023 -1.957 1.000", "O 2.023 1.987 0.998", "O -2.135 -1.942 0.993", "O -2.136 1.972 0.992", "O 0.011 -1.912 2.903", "O 0.011 1.940 2.902", "Ti -0.076 -1.926 -2.922", "Ti -0.075 1.956 -2.923", "Ba -1.994 0.015 2.956", "Ba 2.216 0.015 2.959"]}, "notes_on_the_results": {"doubts": ["Band 1 didn't fully converge, and the largest force at its top is 0.01 eV/Å."]}, "run_times": ["r²SCAN+rVV10 relaxation of the unit cell in our DFT code, with starts or steps proposed by the learned potential PET-MAD, and its Berry phases, 2 runs (5 atoms): 30 to 33 s each on 8 vCPUs (AMD EPYC).", "r²SCAN+rVV10 relaxations and elastic bands of a clean wall in our DFT code, with starts or steps proposed by the learned potential PET-MAD (45 atoms): 736 s on 8 vCPUs (AMD EPYC).", "r²SCAN+rVV10 single points in our DFT code, with a search for lower electronic states (45 atoms): 212 s on 8 vCPUs (AMD EPYC).", "r²SCAN+rVV10 relaxations and elastic bands of the clean wall in the defect's cell, in our DFT code, with starts or steps proposed by the learned potential PET-MAD (180 atoms): 3,442 s on 16 vCPUs (AMD EPYC).", "r²SCAN+rVV10 relaxations of the defect with the wall at one place, in our DFT code, with starts or steps proposed by the learned potential PET-MAD, 6 runs (181 atoms): 436 to 814 s each on 16 vCPUs (AMD EPYC, Intel Xeon).", "r²SCAN+rVV10 relaxations in our DFT code, where the defect's forms at the wall's places differed, from each other's (181 atoms): 1,265 s on 16 vCPUs (AMD EPYC).", "r²SCAN+rVV10 elastic bands of one step of the wall, in our DFT code, with starts or steps proposed by the learned potential PET-MAD, 3 runs (181 atoms): 493 to 4,724 s each on 16 vCPUs (AMD EPYC).", "r²SCAN+rVV10 single points in our DFT code, with a search for lower electronic states, 2 runs (180 to 181 atoms): 2,652 to 3,424 s each on 16 vCPUs (Intel Xeon, Intel Xeon 6975P-C).", "r²SCAN single points in our DFT code, with a search for lower electronic states, 2 runs (180 to 181 atoms): 2,576 to 2,739 s each on 16 vCPUs (Intel Xeon, Intel Xeon 6975P-C).", "PBEsol single points in our DFT code, with a search for lower electronic states, 2 runs (180 to 181 atoms): 785 to 1,127 s each on 16 vCPUs (Intel Xeon, Intel Xeon 6975P-C).", "LDA single points in our DFT code, with a search for lower electronic states, 2 runs (180 to 181 atoms): 327 to 1,001 s each on 16 vCPUs (AMD EPYC, AMD EPYC 9755).", "HSE06 single points in our DFT code, with a search for lower electronic states, 2 runs (180 to 181 atoms): 205 to 349 s each on one H100."]}